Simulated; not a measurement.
{"formula": "Ce2CuScS5", "space_group": "Cmc2_1", "property": "magnetic ground state among collinear orders", "method": {"name": "r²SCAN", "program": "dft", "known_error": "On compounds of Ce, Yb and the actinides in our tests, it told rightly whether a magnet has a net moment or is an antiferromagnet in 29 of 41, and gave moments to 30 of 43 that have no magnetic order. Its competing phases and elements may have used any of our builds. Put on one zero, their energies agreed within 0.13 meV per atom in nine of ten, but about one magnetic run in fifty ended in another state."}, "notes": ["The moments are spins alone, and a site's is that within a sphere whose radius is about 0.4 of its atom's shortest bond.", "A label such as Ce1 counts that element's sites, in the structure's order.", "r²SCAN leaves the 4f electron of trivalent Ce at the Fermi level, which can make an insulator a metal. A partly filled 4f shell has several states in r²SCAN, and a calculation can end in one that is up to 0.1 eV per atom above the lowest.", "Beside the open 4f shell of trivalent Ce, Eu or Yb, the gap in r²SCAN usually opens at the 4f levels, and was 4 to 8 times too narrow in our tests on five oxides.", "The moment on Ce is the spin alone, without the orbital moment, which opposes the spin and is usually larger."], "caution": "Some of these results are doubtful; see the notes after them.", "values": {"magnetic_order": "ferrimagnetic", "kind_of_order_is_decided_in_this_method": false, "net_moment_μB_per_formula_unit": 1.0, "magnetisation_T": 0.063, "site_moments_μB": {"Ce1": [0.98, -0.98], "Ce2": 0.97}, "list_of_orders_from_another_structure_or_filling": [{"order": "spins opposed in all of the Ce1–Ce1 pairs at 3.87 Å, none of the Ce1–Ce2 pairs at 4.18 Å, all at 5.70 Å, all at 5.83 Å and none of the Ce1–Ce1 pairs at 6.86 Å", "energy_meV_per_magnetic_atom": -47}, {"order": "spins opposed in all of the Ce1–Ce1 pairs at 3.87 Å, none of the Ce1–Ce2 pairs at 4.18 Å, all at 5.70 Å, none at 5.83 Å and all of the Ce1–Ce1 pairs at 6.86 Å", "energy_meV_per_magnetic_atom": -47}, {"order": "spins opposed in all of the Ce1–Ce1 pairs at 3.87 Å, all of the Ce1–Ce2 pairs at 4.18 Å, none at 5.70 Å, all at 5.83 Å and all of the Ce1–Ce1 pairs at 6.86 Å", "energy_meV_per_magnetic_atom": -46}, {"order": "parallel spins", "energy_meV_per_magnetic_atom": 0}, {"order": "the ground state's order (spins opposed in none of the Ce1–Ce1 pairs at 3.87 Å, half of the Ce1–Ce2 pairs at 4.18 Å, half at 5.70 Å, half at 5.83 Å and all of the Ce1–Ce1 pairs at 6.86 Å)", "energy_meV_per_magnetic_atom": 9.1}]}, "structure": {"cell": {"a": 3.883, "b": 16.552, "c": 11.576}, "sites": [["Ce", "4a", 0, 0.111, 0], ["Ce", "4a", 0, 0.1261, 0.3761], ["Cu", "4a", 0, 0.4387, 0.2382], ["Sc", "4a", 0, 0.1934, 0.6757], ["S", "4a", 0, 0.0464, 0.6351], ["S", "4a", 0, 0.2897, 0.0236], ["S", "4a", 0, 0.3089, 0.3284], ["S", "4a", 0, 0.3517, 0.684], ["S", "4a", 0, 0.4977, 0.911]], "relaxed_in": "r²SCAN", "starting_structure": "a calculated one from the Alexandria database"}, "ground_state": {"method": "r²SCAN", "program": "dft", "energy_above_hull_meV_per_atom": 4}, "notes_on_the_results": {"notes": ["By their coarse meshes of k-points, the list's energies can be several meV off.", "The magnetic order is undecided, since the lowest states are too close to rank with confidence. One of them has a net moment of 2.0 μB per formula unit, and the values are for another. Spins are parallel out to 3.88 Å, and opposed in half of the Ce1–Ce2 pairs at 4.18 Å and in half at 4.36 Å. The pairs that S bridges at over 140° are Ce–S–Ce at 5.70 Å (167°) and 5.84 Å (161°), half opposed.", "This is the lowest state found from 15 collinear starts. The list's distances and energies, per Ce, are from rougher runs with fewer k-points, on the structure to which parallel spins first relaxed. With the two compared states relaxed and with the full k-points, this state lies 0.2 meV per Ce below parallel spins. The order that is lowest in the list ends 2.3 meV per Ce above this one. The list leaves out further states, from −46 up.", "Parallel spins gain 91 meV per Ce by a distortion that changes the crystal's symmetry, to which an opposed order led, and the comparison allows for that. Much of that gain may come from another filling of the f orbitals, and not from the atoms' moves.", "A distortion to a lower symmetry shifts atoms by up to 0.01 Å, which is averaged out in the structure that is given.", "The list is from before parallel spins gained 91 meV per Ce, so its differences hold much of that gain, and aren't couplings of the spins."]}}